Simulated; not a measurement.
{"formula": "Zn3(BO3)2", "space_group": "C2/c", "property": "electronic permittivity and Born charges", "method": {"name": "HSE06 perturbation theory, with the ions held, on the structure from r²SCAN", "program": "dft", "known_error": "In our tests of HSE06 on 19 crystals without moments, the electronic permittivity was typically 2% from the measured one, and at worst 35% too low."}, "notes": ["The indices and the reflectance, at normal incidence, hold well below the gap and above the vibrations, and the polarisability is by Clausius and Mossotti's relation. A single permittivity is a mean over directions, and the single index and the reflectance follow from the mean electronic permittivity. The principal indices are listed lowest first, and the birefringence is their spread.", "Tensors have x along a and y in the plane of a and b, and a Born tensor is that of the atom at its site's listed position, with a row for each direction of the field. An element's sites are numbered in the structure's order.", "The structure's stability wasn't tested in HSE06.", "The remaining notes are on the crystal's structure and ground state.", "The gap in r²SCAN is typically 20 to 30% too narrow, by our tests."], "structure": {"cell": {"a": 23.779, "b": 5.034, "c": 8.407, "beta": 103.23}, "sites": [["Zn", "8f", 0.0499, 0.1754, 0.1771], ["Zn", "8f", 0.1271, 0.3166, 0.8795], ["Zn", "8f", 0.2091, 0.3081, 0.211], ["B", "8f", 0.0654, 0.3231, 0.538], ["B", "8f", 0.1871, 0.1851, 0.5196], ["O", "8f", 0.0364, 0.1977, 0.3994], ["O", "8f", 0.0805, 0.1812, 0.6812], ["O", "8f", 0.0811, 0.4131, 0.0404], ["O", "8f", 0.1629, 0.3244, 0.3788], ["O", "8f", 0.1843, 0.0876, 0.0199], ["O", "8f", 0.2153, 0.3154, 0.6596]], "relaxed_in": "r²SCAN", "starting_structure": "a measured one from the Crystallography Open Database"}, "values": {"electronic_permittivity": 2.89, "refractive_index": 1.7, "principal_refractive_indices": [1.639, 1.721, 1.739], "birefringence": 0.101, "reflectance_below_the_gap": 0.067, "electronic_polarisability_Å3_per_formula_unit": 11.3, "electronic_permittivity_tensor": [[2.7, 0, 0.07], [0, 2.96, 0], [0.07, 0, 3.01]], "born_charges_e": [{"site": "Zn1", "mean": 2.17, "tensor": [[2.22, -0.04, -0.08], [-0.07, 2.1, -0.1], [-0.04, -0.05, 2.19]]}, {"site": "Zn2", "mean": 2.15, "tensor": [[2.0, 0.01, 0.02], [-0.07, 2.18, 0.05], [0.08, 0.09, 2.28]]}, {"site": "Zn3", "mean": 2.13, "tensor": [[2.01, 0, 0.04], [-0.04, 2.14, 0.04], [-0.03, -0.04, 2.23]]}, {"site": "B1", "mean": 2.12, "tensor": [[0.96, 0.5, 0.57], [0.48, 2.61, -0.17], [0.54, 0.01, 2.78]]}, {"site": "B2", "mean": 2.16, "tensor": [[0.99, 0.34, 0.57], [0.14, 2.9, -0.09], [0.51, -0.15, 2.58]]}, {"site": "O1", "mean": -1.82, "tensor": [[-1.63, -0.24, -0.41], [-0.2, -1.32, -0.41], [-0.4, -0.44, -2.5]]}, {"site": "O2", "mean": -1.74, "tensor": [[-1.04, -0.25, -0.24], [-0.24, -1.86, 0.37], [-0.26, 0.4, -2.33]]}, {"site": "O3", "mean": -1.77, "tensor": [[-1.5, 0.21, 0.3], [0.22, -2.33, 0.1], [0.25, 0.15, -1.47]]}, {"site": "O4", "mean": -1.82, "tensor": [[-1.49, 0.27, -0.01], [0.29, -1.77, 0.55], [0, 0.45, -2.19]]}, {"site": "O5", "mean": -1.78, "tensor": [[-1.06, 0.29, -0.25], [0.26, -2.75, -0.06], [-0.22, -0.12, -1.52]]}, {"site": "O6", "mean": -1.8, "tensor": [[-1.47, -0.03, -0.51], [0.01, -1.89, -0.51], [-0.41, -0.5, -2.06]]}]}, "measured": ["Measured on Zn3(BO3)2 (phase not stated): refractive index 1.669 (at 589 nm, least principal value)."], "ground_state": {"method": "r²SCAN", "program": "dft", "energy_above_hull_meV_per_atom": 28, "magnetic_order": "none"}, "run_times": {"this_property": ["HSE06 single point (44 atoms, 6 k-points): 37 s on 16 vCPUs (Intel Xeon).", "HSE06 DFPT permittivity and Born charges with their ground state (44 atoms, 6 k-points, further k-points of its own for the field's response): 5.9 min on 16 vCPUs (Intel Xeon).", "Together these used 1.7 vCPU-hours."]}}